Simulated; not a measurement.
{"property": "XPS core-level shifts at a defect", "host": "Hf₀.₅Zr₀.₅O₂ in hafnia's polar orthorhombic form, with Hf and Zr in alternate (001) planes", "formula": "HfZrO4", "space_group": "Pc", "defect": "a vacancy of Zr", "symbol": "v_Zr(-2)", "charge": -2, "series": ["Core-level shifts of the host's atoms around native defects in Hf₀.₅Zr₀.₅O₂ in hafnia's polar orthorhombic form, with Hf and Zr in alternate (001) planes"], "method": "Every value is calculated by DFT, and not measured, in the plane-wave PAW program VASP 6.6.1. The cell has 144 sites, on a lattice from r²SCAN in our DFT code, with one mean-value k-point, a cutoff of 410 eV and the PAW files Hf_sv_GW, O and Zr_sv. The start is the lowest state of this charge in an earlier search of many sites, shapes and spins, in r²SCAN and HSE06. Its relaxation is in the meta-GGA r²SCAN, as a closed shell. That state's bonds, charges and core levels are used to choose at most three atoms, within 5.5 Å of the defect. On that structure, r²SCAN, the screened hybrid HSE06 and the GGA PBEsol give each one's binding energy as the difference of two total energies (ΔSCF), without and with a whole core hole. Its electron leaves the cell, the valence electrons relax, and the atoms and the other core electrons are held. The hole has no spin, and there is no spin–orbit coupling. Such an energy holds a constant of the PAW file, so only its shift is given, from a reference in the same supercell. Our own code aligns each cell with the perfect one by its far atoms' core levels, and takes out the potential of a charged defect's images, as Kumagai and Oba's point charges (Phys. Rev. B 89, 195205) in the crystal's calculated static permittivity. Bader charges are from critic2, with the smooth valence density summed in the whole density's basins, so they can differ from all-electron ones. The warm-ups start from neutral atoms' density, which in a charged cell draws a harmless warning from VASP's mixer (BRMIX).", "definitions": "A positive shift is to a higher binding energy. It's that between two peaks of one sample, with one Fermi level, in the limit of few defects. A defect that moves the Fermi level also moves all the peaks together, which isn't counted. A charged defect's own potential is counted, with no screening by free carriers or by a nearby defect of the other sign. The initial-state part is from the Kohn–Sham core level in the ground state, and the screening part is the rest, which is negative where the electrons screen the hole better than at the reference. The final state is the one that an SCF with a closed shell reached, and there are no satellites, widths or intensities. Few atoms lie beside a dilute defect, so a shift doesn't show that its peak could be seen. A small v is a vacancy.", "lab_check": "This method missed its lab check, whose mark was a mean miss of 25%. On 36 shifts of a host's atom with one or two known bonds changed, r²SCAN's mean miss was 0.63 eV, or 56% of the measured shifts' mean size (59% in HSE06 and 52% in PBEsol). Of the 34 that were measured at 0.3 eV or more, it gave 33 the right sign and 1 almost no shift, but it gave the smaller shift of Si–H in silicon the wrong sign. All are lines of O, C, Si, Ge or As, so no metal's line was checked, and none was measured at a lone defect in a bulk crystal. They are of the same bond at a surface, at an interface or in a film, where its strain, screening and charge differ. Our shift was too large in 13 of the 14 where our defect was charged (mostly O–H), and too small in 15 of the 22 where it was neutral. On 6 shifts between two forms of a guest, mostly in heavily doped or implanted samples, r²SCAN's mean miss was 2.55 eV (89%), with every sign right. Most of that miss is from two shifts in SiO₂ between forms of opposite charge, which it made about 2.5 times too large.", "known_error": "In our tests in r²SCAN, a cell about twice as large moved 35 shifts at 16 charged defects by a mean 0.02 eV (1.5% of their mean size) and at most 0.08, and 12 shifts at 6 neutral ones by a mean 0.04 eV (6%) and at most 0.15, at a deep defect in silicon. A cutoff of 600 eV with harder PAW files for the light elements moved 20 shifts by a mean 0.01 eV (0.7%). Like atoms' core levels in the perfect cells differ by up to 0.04 eV, and mostly by under 0.01, so a shift of under 0.1 eV means little. Searching 61 defects again, with three times the random moves, found a lower state at 7 of their 183 stable charges (4%).", "lines": [{"line": "O 1s", "atom": "O1", "which": "the O whose bonds the defect changes most, or one of several such, which is on or near a site of its own, 1.7 Å from the nearest part of the defect", "neighbours_in_r²SCAN": "1 O at 1.49 Å and 1 Hf at 2.12 Å", "Bader_charge_in_r²SCAN_e": -0.63, "against": "the line of O on the same kind of site in the perfect crystal", "shift_eV": {"r²SCAN": 1.19, "HSE06": 1.26, "PBEsol": 1.09}, "shift_from_the_mean_line_of_all_its_sites_eV": {"r²SCAN": 0.97, "HSE06": 1.02, "PBEsol": 0.86}, "agreement_between_methods": "The three methods agree on the sign. They span 0.17 eV, or 14% of their mean size.", "parts_in_r²SCAN_eV": {"initial_state": 0.96, "screening": 0.23}, "alignment_and_images_included_in_r²SCAN_eV": -0.48, "reference_sites_in_r²SCAN": [{"share": 0.25, "neighbours": "2 Hf at 2.12 to 2.24 Å and 2 Zr at 2.15 to 2.26 Å", "Bader_charge_e": -1.34, "shift_from_the_mean_eV": 0.21}, {"share": 0.25, "neighbours": "2 Hf at 2.13 to 2.25 Å and 2 Zr at 2.13 to 2.26 Å", "Bader_charge_e": -1.34, "shift_from_the_mean_eV": 0.23}, {"share": 0.25, "neighbours": "2 Hf at 2.04 to 2.13 Å and 1 Zr at 2.17 Å", "Bader_charge_e": -1.32, "shift_from_the_mean_eV": -0.22}, {"is_this_atom's": true, "share": 0.25, "neighbours": "2 Zr at 2.04 to 2.16 Å and 1 Hf at 2.13 Å", "Bader_charge_e": -1.32, "shift_from_the_mean_eV": -0.22}]}, {"line": "Zr 3d", "atom": "Zr17", "which": "the Zr whose bonds the defect changes most, or one of several such, which is on or near a site of its own, 3.8 Å from the nearest part of the defect", "neighbours_in_r²SCAN": "6 O at 2.00 to 2.27 Å", "Bader_charge_in_r²SCAN_e": 2.63, "against": "the line of Zr in the perfect crystal", "shift_eV": {"r²SCAN": -0.2, "HSE06": -0.18, "PBEsol": -0.2}, "agreement_between_methods": "The three methods agree on the sign. They span 0.02 eV, or 10% of their mean size.", "parts_in_r²SCAN_eV": {"initial_state": -0.2, "screening": 0.0}, "alignment_and_images_included_in_r²SCAN_eV": -0.47, "reference_sites_in_r²SCAN": [{"neighbours": "7 O at 2.04 to 2.26 Å", "Bader_charge_e": 2.67}]}, {"line": "O 1s", "atom": "O2", "which": "of the O at and around the defect, the one with the largest initial-state shift, which is on or near a site of its own, 2.1 Å from the nearest part of the defect", "neighbours_in_r²SCAN": "1 O at 1.49 Å, 1 Zr at 2.13 Å and 2 Hf at 2.22 to 2.80 Å", "Bader_charge_in_r²SCAN_e": -0.77, "against": "the line of O on the same kind of site in the perfect crystal", "shift_eV": {"r²SCAN": 1.86, "HSE06": 1.85, "PBEsol": 1.83}, "shift_from_the_mean_line_of_all_its_sites_eV": {"r²SCAN": 1.64, "HSE06": 1.62, "PBEsol": 1.61}, "agreement_between_methods": "The three methods agree on the sign. They span 0.03 eV, or 2% of their mean size.", "parts_in_r²SCAN_eV": {"initial_state": 1.76, "screening": 0.1}, "alignment_and_images_included_in_r²SCAN_eV": -0.48, "reference_sites_in_r²SCAN": [{"share": 0.25, "neighbours": "2 Hf at 2.12 to 2.24 Å and 2 Zr at 2.15 to 2.26 Å", "Bader_charge_e": -1.34, "shift_from_the_mean_eV": 0.21}, {"share": 0.25, "neighbours": "2 Hf at 2.13 to 2.25 Å and 2 Zr at 2.13 to 2.26 Å", "Bader_charge_e": -1.34, "shift_from_the_mean_eV": 0.23}, {"share": 0.25, "neighbours": "2 Hf at 2.04 to 2.13 Å and 1 Zr at 2.17 Å", "Bader_charge_e": -1.32, "shift_from_the_mean_eV": -0.22}, {"is_this_atom's": true, "share": 0.25, "neighbours": "2 Zr at 2.04 to 2.16 Å and 1 Hf at 2.13 Å", "Bader_charge_e": -1.32, "shift_from_the_mean_eV": -0.22}]}], "structure_in_r²SCAN": {"shape": "A 7-fold site of Zr is empty. Of the host's other atoms, these have drawn together: O–O from 2.73 to 1.49 Å. Of the host's other atoms, these have drawn apart: Zr–O from 2.16 to 3.21 Å.", "largest_force_eV_per_Å": 0.04, "triplet_above_the_closed_shell_at_this_structure_and_k_point_eV": 3.05, "nearest_and_most_shifted_atoms": {"columns": "atom, x, y and z (Å from the defect's middle), Bader charge (e), and initial-state shift (eV; Hf 4f, O 1s and Zr 3d) from its own site in the perfect crystal, or for one of the defect's own atoms from its reference", "rows": ["O1 -0.051 -1.440 -0.861 -0.63 +0.96", "O2 -1.517 -1.210 -0.919 -0.77 +1.76", "O3 1.522 1.050 1.326 -1.25 -1.08", "O4 -1.212 1.508 -1.393 -1.28 -0.97", "O5 -1.307 1.462 1.384 -1.27 -0.93", "O6 1.727 1.170 -1.402 -1.25 -0.90", "O7 -0.576 -0.992 2.269 -1.23 -1.03", "O8 2.061 -1.702 1.847 -1.32 -0.18", "Hf9 0.325 2.270 2.473 +2.65 -0.46", "Hf10 0.332 2.305 -2.474 +2.66 -0.46", "Hf11 -2.247 0.033 2.554 +2.63 -0.65", "Hf12 -2.239 0.086 -2.569 +2.65 -0.20", "Zr13 -2.557 2.300 0.000 +2.66 -0.56", "Zr14 2.607 2.317 0.021 +2.66 -0.58", "O15 0.842 3.389 -0.731 -1.31 -0.36", "O16 3.361 -0.992 -0.731 -1.33 -0.13", "Zr17 2.741 -2.696 0.117 +2.63 -0.20"]}, "primitive_cell_Å": ["0.0000 5.0511 0.0000", "-0.0077 0.0000 5.0781", "5.2654 0.0000 -0.0080"], "supercell_matrix": [[-2, 1, -1], [1, -2, -1], [-1, -2, 1]], "nearest_image_Å": 12.5}, "run_times": ["r²SCAN relaxation in VASP, with core levels and a triplet's single point (143 atoms): 786 s on 16 vCPUs (Intel Xeon).", "r²SCAN relaxation of the perfect cell in VASP, with core levels (144 atoms): 748 s on 16 vCPUs (AMD EPYC).", "r²SCAN single point in VASP, and its Bader charges in critic2, 2 runs (143 to 144 atoms): 199 to 243 s each on 16 vCPUs (AMD EPYC, Intel Xeon).", "r²SCAN single points without a core hole and with each, in VASP, from a semilocal warm-up, 3 runs (143 to 144 atoms): 470 to 1,447 s each on 16 vCPUs (AMD EPYC, Intel Xeon).", "HSE06 single point without a core hole, in VASP, from a semilocal warm-up, 2 runs (143 to 144 atoms): 1,276 to 1,673 s each on 16 vCPUs (AMD EPYC).", "HSE06 single point with a core hole, in VASP, from a semilocal warm-up, 8 runs (143 to 144 atoms): 953 to 1,874 s each on 16 vCPUs (AMD EPYC, Intel Xeon).", "PBEsol single points without a core hole and with each, in VASP, from a semilocal warm-up, 3 runs (143 to 144 atoms): 365 to 577 s each on 16 vCPUs (AMD EPYC, Intel Xeon).", "PBEsol single point without a core hole, in VASP, from a semilocal warm-up (144 atoms): 122 s on 16 vCPUs (AMD EPYC)."]}